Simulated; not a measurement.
{"material": "amorphous SiO₂/largely crystalline HfO₂ with an oxide layer of 50% Li and 50% P", "family": "dipole layers between amorphous silica and largely crystalline hafnia", "design": {"dopant": "Li", "codopant": "P", "share": 50}, "added_cations_1e14_per_cm2": {"Li": 3.63, "P": 3.63}, "method": "Learned potentials made this structure. NEP89 quenched the two films, and PET-MAD relaxed them, and then, with every mass set to 25 u, melted the middle of the stack at 5000 K, held it at 3200 K for 4.5 ps, cooled it to 1400 K in 9 ps and then to 100 K, and relaxed it. r²SCAN at 500 eV (PAW, Γ point, dipole correction) then relaxed it for up to 12 steps, towards 0.12 eV/Å. Atoms tagged 0 stayed where the potentials put them, and those tagged 2 moved as one body. The undoped stacks' and crystalline oxides' values were calculated beforehand in the DFT code, with the same PAW files. A threshold shift is the vacuum step of a blank, which is the same stack with a layer of HfO₂, less this stack's. In trials with P alone, no chain of bonds joined the silica to the hafnia in 3 of 16 cells. The shift of such a cell is that of two separate faces with the oxide between them, and not of a bonded gate stack.", "check_against_measurements": "This method missed its check: for six elements, differences between mean shifts were 0.32 V off, where 0.25 was allowed and predicting no change gives 0.44. That supports a large change's direction, and not its size. The other quantities are unchecked. No measured shift was compared for Li. No measured shift was compared for P.", "limits": "There is no silicon channel, gate metal or fixed charge, and the layer was put at the interface by hand. The potentials have no explicit long-range electrostatics. PET-MAD's energies favour large dipoles more than r²SCAN's do, so it probably exaggerates differences between layers. The slab's free faces can set its gap. The melt's height is fixed by an assumed volume for each oxide, which the added thickness mostly repeats.", "note": "This is one small glass. Its step scatters from glass to glass by 0.6 to 1.2 V, depending on the layer, so only the mean of many is a prediction. A state's shares are as the DFT code divides it among the atoms, and another division would give other shares.", "zero_of_the_shifts": "The blank only adds HfO₂ to HfO₂, which should shift nothing, yet its vacuum step lies 0.26 ± 0.05 V from that of the stack with no layer, for an unknown cause. So the zero of these shifts is unsure by about that much, and those from the blank were mostly more negative than the measured ones.", "threshold_shift_of_all_cells_V": {"mean": -0.717, "standard_error": 0.1, "cells": 127, "mean_from_the_stack_with_no_layer": -0.445}, "r2SCAN": {"vacuum_step_hafnia_less_silica_eV": 1.418, "slab_gap_eV": 2.393, "highest_filled_state_shares": {"O": 0.96, "Si": 0.0, "Hf": 0.04, "P": 0.0, "Li": 0.0}, "lowest_empty_state_shares": {"O": 0.62, "Si": 0.33, "Hf": 0.0, "P": 0.0, "Li": 0.05}, "threshold_shift_V": -2.978, "largest_force_left_eV_per_angstrom": 1.744, "dopants": {"Li": {"effective_coordination_number": 2.55, "oxygen_bond_angstrom": 1.93, "share_of_its_oxygens_on_Si": 0.45, "share_of_its_oxygens_on_Hf": 0.55}, "P": {"effective_coordination_number": 3.96, "oxygen_bond_angstrom": 1.534, "share_of_its_oxygens_on_Si": 0.25, "share_of_its_oxygens_on_Hf": 0.69}}, "Si_O_Si_bridges": 45, "oxygens_on_one_Si": 7, "O_O_bonds": 0}, "structure_from_the_learned_potentials": {"cell_angstrom": [10.5, 10.5, 29.0], "elements": "O O Si O O O O Si Si O O Si O O O Si O O Si Si Si O O Si O O O Si O O Si Si O O O O O Si Si O O O Si Si O O Si O O Si O O O O O O O O O Si O Si Si O O O O Si Si O O Si O Hf O Hf O Hf Hf O O Hf Hf O O O O Hf O O O O O O O Hf O Hf O Hf O Hf O O Hf O O Hf O O O Hf O Hf O O O O O Hf O O O Hf O O O O Hf Hf O Hf Hf Hf O O O Hf O O O O O Hf P P P O O O Li Li O Li O O O O P O O Li O O", "tags": "01110100010100111001001000001100110001001010111011101010000110101111011111221112112122221122211211111212211122222222111112111212122112122221122211111111111111111111", "positions_angstrom": [[2.293, 9.936, 7.212], [7.589, 0.49, 10.17], [5.73, 7.113, 14.291], [3.347, 2.969, 11.017], [10.026, 10.475, 7.417], [5.966, 4.171, 10.124], [7.614, 9.796, 6.108], [3.198, 8.731, 6.618], [0.568, 2.601, 8.685], [8.235, 0.331, 17.422], [9.346, 1.275, 5.32], [3.712, 0.042, 11.77], [1.461, 1.271, 8.693], [9.196, 4.045, 5.452], [5.688, 3.122, 12.456], [4.998, 5.404, 9.677], [2.137, 10.48, 11.326], [6.15, 9.936, 8.264], [1.002, 10.329, 8.112], [6.79, 3.738, 11.459], [3.392, 6.002, 7.494], [3.493, 7.612, 7.77], [7.396, 5.132, 12.014], [0.441, 7.893, 5.817], [5.853, 1.203, 6.302], [0.282, 7.858, 7.459], [1.754, 5.787, 7.56], [6.083, 5.442, 6.759], [0.249, 6.635, 9.859], [1.186, 4.328, 11.652], [0.398, 6.431, 8.269], [9.341, 2.633, 6.241], [4.46, 6.353, 13.672], [3.882, 1.309, 12.782], [2.081, 8.043, 5.546], [0.166, 2.857, 7.143], [4.703, 9.292, 6.136], [2.444, 4.223, 10.537], [6.062, 10.117, 6.648], [10.09, 9.16, 5.236], [3.441, 3.894, 13.516], [6.029, 2.026, 8.763], [3.198, 5.408, 14.051], [9.2, 10.286, 6.012], [0.715, 9.468, 9.448], [1.474, 3.797, 9.297], [0.64, 9.971, 10.98], [9.614, 5.577, 7.674], [9.965, 0.579, 11.294], [4.093, 2.865, 12.466], [9.674, 2.358, 9.488], [6.267, 6.156, 8.202], [8.345, 7.376, 10.92], [4.55, 5.86, 6.293], [0.377, 7.21, 16.742], [10.116, 6.56, 5.306], [7.469, 5.895, 5.986], [5.995, 3.833, 6.763], [8.076, 2.392, 7.221], [6.094, 0.568, 9.499], [3.944, 9.338, 12.796], [9.087, 5.544, 6.097], [8.824, 1.519, 10.574], [3.85, 4.76, 8.464], [0.129, 8.596, 11.715], [1.878, 6.028, 13.232], [2.907, 8.43, 15.904], [9.962, 7.237, 11.153], [6.465, 2.39, 7.245], [8.02, 2.686, 11.382], [3.522, 5.468, 10.661], [7.031, 6.647, 11.598], [6.698, 1.512, 15.811], [8.217, 10.417, 19.477], [4.737, 0.49, 21.754], [8.229, 1.752, 23.333], [8.084, 4.656, 15.343], [1.083, 5.528, 19.681], [5.006, 1.028, 19.716], [6.475, 2.903, 23.762], [4.774, 2.879, 18.916], [2.374, 6.826, 16.941], [9.975, 4.338, 22.231], [8.289, 8.406, 18.55], [4.737, 5.74, 21.749], [9.982, 0.461, 23.707], [1.226, 0.495, 21.75], [4.731, 6.999, 23.33], [3.275, 3.22, 16.821], [2.753, 5.466, 15.537], [9.985, 8.153, 23.76], [8.233, 8.468, 21.947], [4.734, 8.467, 21.942], [5.918, 6.864, 19.658], [6.315, 6.284, 15.537], [4.73, 1.752, 23.333], [9.686, 1.48, 19.577], [4.784, 5.046, 19.341], [7.923, 9.831, 15.222], [3.897, 9.666, 14.833], [0.891, 9.924, 17.987], [1.227, 1.753, 23.332], [7.649, 5.843, 17.554], [1.226, 3.219, 21.941], [1.228, 7.003, 23.327], [8.916, 3.372, 17.514], [3.07, 10.403, 20.049], [9.626, 3.354, 15.717], [6.486, 0.462, 23.705], [4.729, 3.214, 21.938], [2.979, 5.71, 23.692], [9.982, 9.59, 22.234], [8.225, 5.745, 21.75], [2.978, 4.333, 22.228], [8.227, 3.218, 21.943], [1.221, 5.743, 21.747], [0.936, 2.793, 16.285], [1.444, 4.652, 17.832], [1.759, 7.266, 18.934], [7.803, 6.449, 19.541], [9.874, 6.702, 19.648], [2.979, 8.15, 23.758], [5.037, 0.418, 17.888], [4.979, 2.097, 16.848], [9.983, 4.238, 20.144], [6.48, 5.71, 23.706], [3.996, 0.936, 15.516], [6.479, 8.152, 23.764], [10.427, 8.213, 18.353], [6.485, 9.585, 22.236], [8.237, 0.495, 21.752], [1.148, 0.544, 19.527], [8.49, 3.062, 19.39], [6.478, 4.337, 22.233], [6.894, 4.493, 19.936], [9.977, 2.904, 23.76], [2.979, 0.461, 23.701], [8.231, 7.0, 23.334], [2.978, 2.902, 23.758], [2.954, 4.696, 20.165], [7.034, 1.659, 19.59], [1.232, 8.47, 21.936], [9.976, 5.711, 23.702], [2.982, 9.586, 22.233], [1.891, 3.214, 17.405], [0.669, 5.14, 12.862], [7.03, 5.13, 16.347], [1.769, 2.278, 18.61], [9.092, 1.518, 15.289], [4.014, 6.072, 17.925], [7.534, 8.728, 16.831], [7.104, 9.261, 13.758], [0.097, 4.286, 13.94], [4.994, 8.406, 19.795], [6.016, 4.084, 16.745], [5.766, 6.725, 10.558], [6.352, 9.779, 20.144], [5.586, 8.6, 14.891], [7.963, 0.664, 15.945], [4.857, 0.195, 10.527], [10.085, 6.124, 12.345], [6.285, 7.85, 8.92], [10.048, 9.593, 20.151], [6.757, 7.42, 13.019]]}, "structure_after_r2SCAN": {"cell_angstrom": [10.5, 10.5, 29.0], "elements": "O O Si O O O O Si Si O O Si O O O Si O O Si Si Si O O Si O O O Si O O Si Si O O O O O Si Si O O O Si Si O O Si O O Si O O O O O O O O O Si O Si Si O O O O Si Si O O Si O Hf O Hf O Hf Hf O O Hf Hf O O O O Hf O O O O O O O Hf O Hf O Hf O Hf O O Hf O O Hf O O O Hf O Hf O O O O O Hf O O O Hf O O O O Hf Hf O Hf Hf Hf O O O Hf O O O O O Hf P P P O O O Li Li O Li O O O O P O O Li O O", "tags": "01110100010100111001001000001100110001001010111011101010000110101111011111221112112122221122211211111212211122222222111112111212122112122221122211111111111111111111", "positions_angstrom": [[2.293, 9.936, 7.212], [7.661, 0.525, 10.147], [6.426, 7.35, 14.222], [3.85, 3.246, 10.649], [10.026, 10.475, 7.417], [6.437, 4.338, 10.027], [7.614, 9.796, 6.108], [3.198, 8.731, 6.618], [0.568, 2.601, 8.685], [9.262, 0.551, 17.408], [9.346, 1.275, 5.32], [3.819, 0.234, 11.832], [1.461, 1.271, 8.693], [9.196, 4.045, 5.452], [5.965, 3.052, 12.253], [5.516, 5.658, 9.713], [2.298, 10.518, 11.277], [6.15, 9.936, 8.264], [1.002, 10.329, 8.112], [7.112, 3.797, 11.433], [3.392, 6.002, 7.494], [3.493, 7.612, 7.77], [7.706, 5.163, 12.067], [0.441, 7.893, 5.817], [5.853, 1.203, 6.302], [0.282, 7.858, 7.459], [1.754, 5.787, 7.56], [6.083, 5.442, 6.759], [0.58, 6.67, 9.823], [1.9, 4.721, 11.327], [0.398, 6.431, 8.269], [9.341, 2.633, 6.241], [5.176, 6.61, 13.497], [3.798, 1.65, 12.622], [2.081, 8.043, 5.546], [0.166, 2.857, 7.143], [4.703, 9.292, 6.136], [2.985, 4.46, 9.973], [6.062, 10.117, 6.648], [10.09, 9.16, 5.236], [3.944, 4.25, 13.236], [6.029, 2.026, 8.763], [3.843, 5.735, 13.88], [9.2, 10.286, 6.012], [0.763, 9.469, 9.45], [1.592, 3.766, 9.179], [0.811, 10.004, 10.983], [9.614, 5.577, 7.674], [10.08, 0.558, 11.278], [4.345, 3.096, 12.204], [9.68, 2.332, 9.437], [6.267, 6.156, 8.202], [8.813, 7.306, 10.789], [4.55, 5.86, 6.293], [1.42, 7.597, 16.755], [10.116, 6.56, 5.306], [7.469, 5.895, 5.986], [5.995, 3.833, 6.763], [8.076, 2.392, 7.221], [6.141, 0.588, 9.519], [4.191, 9.657, 12.934], [9.087, 5.544, 6.097], [8.934, 1.493, 10.588], [3.85, 4.76, 8.464], [0.438, 8.63, 11.776], [2.455, 6.313, 13.13], [3.988, 8.792, 16.158], [10.386, 7.25, 11.174], [6.465, 2.39, 7.245], [8.302, 2.703, 11.445], [4.073, 5.795, 10.478], [7.545, 6.703, 11.621], [7.894, 2.092, 15.932], [9.313, 10.784, 19.505], [5.85, 0.863, 21.748], [9.342, 2.124, 23.326], [9.009, 5.024, 15.305], [2.179, 5.834, 19.696], [6.066, 1.356, 19.684], [7.588, 3.276, 23.755], [5.808, 3.191, 18.87], [3.398, 7.089, 16.964], [11.088, 4.71, 22.224], [9.388, 8.744, 18.623], [5.849, 6.112, 21.742], [11.095, 0.834, 23.701], [2.339, 0.868, 21.743], [5.844, 7.372, 23.324], [4.268, 3.504, 16.68], [3.591, 5.823, 15.405], [11.098, 8.525, 23.754], [9.345, 8.84, 21.94], [5.847, 8.839, 21.935], [6.986, 7.191, 19.613], [7.078, 6.522, 15.423], [5.843, 2.125, 23.327], [10.759, 1.829, 19.534], [5.88, 5.358, 19.262], [8.643, 10.237, 15.22], [4.685, 10.022, 14.885], [1.989, 10.293, 17.986], [2.34, 2.125, 23.325], [8.608, 6.395, 17.4], [2.339, 3.592, 21.934], [2.341, 7.376, 23.32], [9.95, 3.752, 17.492], [4.176, 10.82, 20.002], [10.515, 3.637, 15.668], [7.599, 0.834, 23.698], [5.842, 3.586, 21.932], [4.091, 6.083, 23.686], [11.095, 9.962, 22.227], [9.338, 6.118, 21.743], [4.09, 4.706, 22.221], [9.339, 3.591, 21.936], [2.334, 6.116, 21.74], [1.898, 3.332, 16.153], [2.565, 5.037, 17.796], [2.843, 7.581, 18.94], [8.881, 6.848, 19.486], [10.958, 6.987, 19.613], [4.092, 8.522, 23.752], [6.112, 0.791, 17.816], [6.031, 2.458, 16.81], [11.115, 4.543, 20.139], [7.593, 6.083, 23.7], [5.234, 1.285, 15.333], [7.592, 8.524, 23.757], [11.551, 8.56, 18.398], [7.598, 9.958, 22.229], [9.35, 0.867, 21.745], [2.216, 0.931, 19.501], [9.565, 3.43, 19.388], [7.591, 4.709, 22.226], [8.015, 4.853, 19.861], [11.09, 3.276, 23.754], [4.092, 0.833, 23.694], [9.344, 7.372, 23.328], [4.091, 3.274, 23.752], [4.075, 5.037, 20.14], [8.124, 2.015, 19.556], [2.344, 8.842, 21.93], [11.089, 6.084, 23.696], [4.095, 9.958, 22.227], [2.894, 3.601, 17.29], [1.382, 5.278, 12.662], [7.966, 5.543, 16.311], [2.727, 2.641, 18.462], [10.191, 1.71, 15.315], [5.088, 6.363, 17.849], [8.61, 9.137, 16.953], [7.901, 9.524, 13.806], [0.939, 4.284, 13.683], [6.098, 8.733, 19.846], [7.04, 4.491, 16.875], [6.339, 6.903, 10.538], [7.431, 10.138, 20.124], [6.31, 8.894, 14.636], [8.968, 1.007, 15.971], [4.953, 0.272, 10.565], [10.608, 6.142, 12.322], [6.886, 7.902, 8.99], [11.169, 9.962, 20.149], [7.5, 7.579, 12.962]]}, "run_times": ["melt and quench of 2 cells with the learned potential PET-MAD, 64 runs (164 atoms): 2,331 to 5,961 s each on 4 vCPUs (AMD EPYC, Intel Xeon).", "r²SCAN relaxation, 128 runs (164 atoms): 110 to 1,378 s each on 16 vCPUs (AMD EPYC, Intel Xeon).", "HSE06 single point, 4 runs (164 atoms): 411 to 694 s each on 16 vCPUs (AMD EPYC, Intel Xeon)."]}